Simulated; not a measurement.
{"formula": "La3Pd7Si4", "space_group": "C2/m", "property": "plasma frequency and Fermi velocity", "method": {"name": "r²SCAN", "program": "The DFT code and BoltzTraP2 26.3.1", "known_error": "In our tests on 28 metals, its plasma frequencies missed the measured ones by 13% in the median and were mostly too high, most of all in the magnets Fe and FeSn, at 1.7 and 2.6 times the measured."}, "notes": ["BoltzTraP2 interpolated the bands from 614 irreducible k-points. The sums over the Fermi surface are at 300 K, without spin–orbit coupling. The plasma frequency is Drude's, unscreened. All electrons are taken to have one mean free path λ, which isn't calculated. Correlations that make electrons heavier are left out."], "values": {"plasma_frequency_eV": 2.69, "rms_fermi_velocity_1e5_m_per_s": 3.54, "resistivity_times_mean_free_path_1e-16_ohm_m2": 26.0, "lowest_plasma_frequency_eV": 2.31, "highest_plasma_frequency_eV": 3.25, "resistivity_times_mean_free_path_along_best_axis_1e-16_ohm_m2": 17.6, "resistivity_times_mean_free_path_along_worst_axis_1e-16_ohm_m2": 38.9}, "structure": {"cell": {"a": 16.108, "b": 4.124, "c": 9.743, "beta": 126.61}, "sites": [["La", "2a", 0, 0, 0], ["La", "4i", 0.3257, 0, 0.3279], ["Pd", "2c", 0, 0, 0.5], ["Pd", "4i", 0.1722, 0, 0.4217], ["Pd", "4i", 0.3046, 0, 0.9657], ["Pd", "4i", 0.4935, 0, 0.7307], ["Si", "4i", 0.1094, 0, 0.8278], ["Si", "4i", 0.3349, 0, 0.7191]], "relaxed_in": "r²SCAN", "starting_structure": "a calculated one from the Alexandria database"}, "ground_state": {"method": "r²SCAN", "program": "dft", "energy_above_hull_meV_per_atom": 66, "magnetic_order": "none"}, "notes_on_the_results": {"notes": ["The plasma frequency is 3.25 eV along b, 2.41 at 9° from [10−1] and 2.31 at 24° from [101], with a root mean square of 2.69. On their own k-mesh, these sums have 0.41 states per eV and atom at the Fermi level.", "The resistivity times λ is 17.6 × 10⁻¹⁶ Ω m² along b, 30.3 at 15° from c and 38.9 at 15° from the normal to the bc plane, with a harmonic mean of 26.0."]}, "run_times": {"this_property": ["r²SCAN single point with band energies, 5 runs (14 atoms, 160 k-points): from 12 s (bands at 85 k-points) to 47 s (bands at 614 k-points) on 16 vCPUs, summing to 2.3 min.", "BoltzTraP2, band interpolation and Boltzmann transport, 3 runs (14 atoms, 7 bands): from 2 s (85 irreducible k-points) to 4 s (614 irreducible k-points) on 4 vCPUs (AMD EPYC), summing to 8 s.", "Together these used 38 vCPU-minutes."]}}